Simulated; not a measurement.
{"material": "amorphous Pr₀.₆Al₀.₄O₁.₅ on GaN", "family": "amorphous insulators on GaN and silicon carbide", "design": {"channel": "GaN", "host": "Pr", "guest": "Al", "share": 0.4, "nitrogen": 0}, "what": "one cell of amorphous Pr₀.₆Al₀.₄O₁.₅", "formula": "Al16Pr24O60", "method": "Quenched from the melt with the learned potential PET-MAD, which also gave the vibrations, and relaxed with its cell in r²SCAN (our DFT code). The gap with vibrations is from one snapshot, so its difference from the gap at rest is noisy. A gap is at Γ. It passes over one filled level for every 20 anions, and up to as many empty ones that are spread over fewer than ten atoms. The optical permittivity is from r²SCAN in VASP.", "check_against_measurements": {"summary": "Barriers for holes were compared with 18 photoemission values from three groups, mostly of simple oxides on GaN. A change of insulator within one group's values was 0.63 eV off, against 1.03 eV for predicting no change, but among the metal oxides alone it was hardly better than predicting no change. Barriers for electrons failed the same check (1.6 eV off, no better than no change), and oxynitrides, the interface's own dipole and the other properties are unchecked.", "properties": {"barrier for holes": {"bar": "missed, with an error in a change of 0.63 eV, where 0.5 was allowed and predicting no change gives 1.03", "least_change_taken_as_resolved": "0.65 eV"}}, "failed": {"barrier for electrons": "an error in a change of 1.63 eV, against a bar of 0.50 and 1.60 for predicting no change"}}, "known_limit": "Against 12 measured cases on GaN and SiC, ten of this method's conduction edges were within about 0.8 eV, as often high as low. MgO's was about 3 eV too low, and that of an oxide of Al and Ti 1.5 eV too high. So a change in the barrier for electrons between insulators was no better than predicting none. Where our DFT code holds a lanthanide's 4f shell in the core, it uses pslibrary's PAW files with an added f projector. That projector was set by agreement with VASP, so a repeat in VASP isn't wholly independent.", "caveats": ["The learned potential treated Pr as La. DFT has Pr with its 4f shell in the core, so the edges leave out any 4f levels.", "By our own rule, a cell is partly crystallised if its cations' strongest Bragg peak is over half a perfect crystal's. Glassy ones have 0.15 to 0.4 of it, and some lie between.", "The hybrid's gaps of these glasses can miss those of real films by about 2 eV either way. Silica's is 9.9 eV against a measured 8.9 (Afanas'ev and Stesmans, 2000), and MgO's barriers on GaN are 2.3 eV for holes and 0.1 for electrons, against a measured 1.2 and 2.8 (Supardan and colleagues, 2019)."], "quench_ps": 13.8, "partly_crystallised": false, "density_g_cm3": 5.375, "optical_permittivity_zz": 3.662, "gap_ev": {"r2scan": 3.866, "hse06": 4.847, "dielectric_dependent_pbe0": 5.785, "dielectric_dependent_pbe0_with_vibrations": 5.374}, "cations": {"Al": {"anions_around": 4.125, "median_bond_angstrom": 1.766}, "Pr": {"anions_around": 7.042, "median_bond_angstrom": 2.485}}, "largest_force_left_ev_angstrom": 0.016, "structure_from_learned_potential": {"lattice_angstrom": [[11.466, 0.0, 0.0], [0.0, 11.466, 0.0], [0.0, 0.0, 11.466]], "sites_fractional": [["Al", 0.8688, 0.6983, 0.3093], ["Al", 0.792, 0.4468, 0.4271], ["Al", 0.8902, 0.9093, 0.1367], ["Pr", 0.9387, 0.8489, 0.7959], ["Pr", 0.7746, 0.6999, 0.5791], ["O", 0.8739, 0.1459, 0.9836], ["O", 0.2425, 0.0644, 0.1301], ["Al", 0.3736, 0.9698, 0.5215], ["O", 0.2175, 0.2442, 0.3091], ["O", 0.8046, 0.8094, 0.4002], ["O", 0.3579, 0.6793, 0.3523], ["O", 0.563, 0.4629, 0.2325], ["O", 0.5007, 0.2012, 0.9737], ["Al", 0.4768, 0.1266, 0.8401], ["O", 0.8665, 0.7615, 0.1695], ["O", 0.5808, 0.5591, 0.6504], ["O", 0.9956, 0.6162, 0.2934], ["O", 0.5235, 0.9795, 0.488], ["Pr", 0.583, 0.8937, 0.7415], ["O", 0.0161, 0.8979, 0.4475], ["Pr", 0.2369, 0.4786, 0.9536], ["O", 0.5026, 0.0077, 0.1682], ["Al", 0.0702, 0.7968, 0.5468], ["O", 0.8097, 0.2388, 0.6058], ["Pr", 0.8205, 0.1175, 0.7807], ["O", 0.4853, 0.7237, 0.8202], ["Pr", 0.657, 0.0722, 0.0227], ["Pr", 0.2781, 0.2925, 0.4907], ["O", 0.8909, 0.3375, 0.3865], ["O", 0.3519, 0.1954, 0.7883], ["O", 0.2176, 0.3904, 0.7524], ["O", 0.7532, 0.9708, 0.1665], ["O", 0.4441, 0.3523, 0.6256], ["Pr", 0.1367, 0.0424, 0.3351], ["O", 0.9174, 0.6835, 0.9298], ["Pr", 0.6132, 0.9038, 0.3036], ["Pr", 0.0792, 0.4195, 0.2755], ["Pr", 0.3438, 0.9041, 0.0497], ["O", 0.0355, 0.4904, 0.0076], ["O", 0.7229, 0.2913, 0.8674], ["Pr", 0.0667, 0.4899, 0.6344], ["O", 0.7432, 0.7434, 0.7637], ["O", 0.0135, 0.0554, 0.8031], ["O", 0.739, 0.0434, 0.4026], ["O", 0.7637, 0.5774, 0.3392], ["Al", 0.4591, 0.4995, 0.5812], ["Al", 0.2858, 0.5973, 0.4655], ["Pr", 0.869, 0.3505, 0.0134], ["O", 0.6567, 0.3788, 0.4508], ["O", 0.9182, 0.4563, 0.7976], ["Pr", 0.8408, 0.1648, 0.2533], ["O", 0.065, 0.2956, 0.563], ["O", 0.2009, 0.8156, 0.2086], ["Al", 0.5272, 0.5807, 0.7978], ["O", 0.8261, 0.9389, 0.6178], ["O", 0.4325, 0.4597, 0.8379], ["O", 0.3415, 0.5952, 0.6106], ["O", 0.3041, 0.9215, 0.3941], ["O", 0.703, 0.2542, 0.129], ["Pr", 0.7259, 0.7005, 0.9757], ["Pr", 0.7362, 0.4143, 0.7141], ["Pr", 0.3906, 0.5911, 0.175], ["O", 0.2822, 0.0957, 0.5353], ["O", 0.4753, 0.2476, 0.3655], ["O", 0.1227, 0.8609, 0.6764], ["O", 0.4275, 0.4794, 0.4322], ["Al", 0.871, 0.965, 0.4698], ["Pr", 0.0616, 0.0772, 0.0115], ["Pr", 0.6128, 0.1604, 0.5215], ["Pr", 0.3837, 0.1983, 0.1787], ["O", 0.6474, 0.5376, 0.8802], ["O", 0.9816, 0.0131, 0.2053], ["O", 0.7506, 0.5213, 0.0908], ["O", 0.1186, 0.6097, 0.8117], ["O", 0.8442, 0.5031, 0.5581], ["O", 0.599, 0.6994, 0.1765], ["O", 0.9722, 0.8958, 0.0077], ["O", 0.181, 0.721, 0.4709], ["O", 0.3692, 0.9063, 0.6618], ["Al", 0.362, 0.3455, 0.7553], ["Al", 0.5322, 0.3894, 0.3629], ["Al", 0.9892, 0.5622, 0.8797], ["Pr", 0.1998, 0.0483, 0.724], ["O", 0.2, 0.5386, 0.1721], ["O", 0.3799, 0.3934, 0.0851], ["O", 0.9905, 0.2735, 0.1571], ["O", 0.7386, 0.9506, 0.873], ["O", 0.2244, 0.9304, 0.8963], ["O", 0.482, 0.9823, 0.8978], ["Al", 0.252, 0.7887, 0.3484], ["Al", 0.9332, 0.2436, 0.5107], ["O", 0.9689, 0.7011, 0.6118], ["Al", 0.6728, 0.5687, 0.2124], ["Pr", 0.5778, 0.3831, 0.0117], ["Pr", 0.0692, 0.6929, 0.1107], ["Pr", 0.2797, 0.7506, 0.7757], ["O", 0.2997, 0.6777, 0.9968], ["O", 0.5859, 0.1135, 0.7274], ["O", 0.9523, 0.109, 0.4406], ["O", 0.1862, 0.4804, 0.4533]]}, "structure_after_r2scan": {"lattice_angstrom": [[11.336, 0.014, 0.228], [0.014, 11.327, 0.028], [0.228, 0.028, 11.49]], "sites_fractional": [["Al", 0.8646, 0.6979, 0.3106], ["Al", 0.7833, 0.4514, 0.4235], ["Al", 0.8885, 0.9041, 0.1359], ["Pr", 0.9338, 0.8532, 0.7959], ["Pr", 0.7781, 0.7015, 0.5796], ["O", 0.8714, 0.1417, 0.9945], ["O", 0.2392, 0.0602, 0.1339], ["Al", 0.3702, 0.9724, 0.5224], ["O", 0.2149, 0.2427, 0.3118], ["O", 0.8026, 0.8123, 0.402], ["O", 0.3773, 0.6853, 0.36], ["O", 0.557, 0.4695, 0.2312], ["O", 0.4985, 0.2011, 0.9843], ["Al", 0.4762, 0.1302, 0.8506], ["O", 0.8635, 0.7548, 0.169], ["O", 0.5906, 0.558, 0.652], ["O", 0.992, 0.6133, 0.2989], ["O", 0.5223, 0.9825, 0.491], ["Pr", 0.5841, 0.8988, 0.7418], ["O", 0.0167, 0.8988, 0.4533], ["Pr", 0.2403, 0.4742, 0.9647], ["O", 0.4989, 0.0081, 0.1711], ["Al", 0.0745, 0.8001, 0.5524], ["O", 0.8037, 0.2421, 0.6047], ["Pr", 0.8213, 0.1224, 0.782], ["O", 0.4831, 0.7274, 0.8218], ["Pr", 0.6581, 0.0734, 0.0266], ["Pr", 0.2793, 0.2986, 0.4936], ["O", 0.8736, 0.3357, 0.3731], ["O", 0.3468, 0.1979, 0.807], ["O", 0.2211, 0.3657, 0.6951], ["O", 0.752, 0.9699, 0.1683], ["O", 0.462, 0.3406, 0.6243], ["Pr", 0.1348, 0.0475, 0.3355], ["O", 0.9198, 0.6839, 0.9185], ["Pr", 0.6082, 0.9101, 0.3099], ["Pr", 0.0771, 0.4085, 0.2918], ["Pr", 0.3465, 0.9033, 0.0528], ["O", 0.0349, 0.4954, 0.004], ["O", 0.7258, 0.2891, 0.8737], ["Pr", 0.0666, 0.4942, 0.6216], ["O", 0.737, 0.7455, 0.7646], ["O", 0.0148, 0.0645, 0.8037], ["O", 0.7371, 0.0479, 0.4025], ["O", 0.7525, 0.5822, 0.3363], ["Al", 0.4729, 0.4929, 0.582], ["Al", 0.3027, 0.5984, 0.4721], ["Pr", 0.8741, 0.3506, 0.0154], ["O", 0.6468, 0.3849, 0.4542], ["O", 0.9219, 0.4538, 0.7958], ["Pr", 0.8421, 0.1599, 0.245], ["O", 0.0553, 0.3128, 0.5234], ["O", 0.2247, 0.7899, 0.2078], ["Al", 0.5218, 0.5821, 0.7963], ["O", 0.8177, 0.9423, 0.6192], ["O", 0.4178, 0.4617, 0.8278], ["O", 0.3569, 0.597, 0.6156], ["O", 0.3036, 0.9281, 0.3925], ["O", 0.7007, 0.2577, 0.1336], ["Pr", 0.7229, 0.6988, 0.97], ["Pr", 0.7405, 0.4176, 0.7193], ["Pr", 0.3822, 0.5973, 0.1782], ["O", 0.2784, 0.0987, 0.5417], ["O", 0.4732, 0.2466, 0.3642], ["O", 0.1217, 0.8622, 0.6826], ["O", 0.4251, 0.4765, 0.4383], ["Al", 0.8668, 0.9669, 0.4693], ["Pr", 0.0644, 0.0692, 0.0126], ["Pr", 0.6088, 0.1688, 0.5274], ["Pr", 0.3833, 0.1966, 0.182], ["O", 0.6374, 0.5353, 0.8814], ["O", 0.9838, 0.0016, 0.2058], ["O", 0.7513, 0.5195, 0.0865], ["O", 0.1326, 0.5931, 0.8014], ["O", 0.8448, 0.5039, 0.5501], ["O", 0.5937, 0.7022, 0.1606], ["O", 0.9724, 0.8899, 0.0057], ["O", 0.1916, 0.7235, 0.4802], ["O", 0.3681, 0.9083, 0.6633], ["Al", 0.3607, 0.3406, 0.7455], ["Al", 0.53, 0.3896, 0.3596], ["Al", 0.9967, 0.5616, 0.8724], ["Pr", 0.2062, 0.049, 0.7313], ["O", 0.1935, 0.5246, 0.1687], ["O", 0.383, 0.397, 0.0905], ["O", 0.0004, 0.2707, 0.1529], ["O", 0.7416, 0.9532, 0.8743], ["O", 0.2245, 0.9304, 0.9022], ["O", 0.4855, 0.9832, 0.9042], ["Al", 0.2625, 0.7886, 0.3533], ["Al", 0.922, 0.2482, 0.4979], ["O", 0.9713, 0.7013, 0.6188], ["Al", 0.6694, 0.5743, 0.2068], ["Pr", 0.5808, 0.3839, 0.0191], ["Pr", 0.0689, 0.6837, 0.1148], ["Pr", 0.2786, 0.7483, 0.7788], ["O", 0.2928, 0.6695, 0.9944], ["O", 0.5842, 0.1187, 0.7316], ["O", 0.9488, 0.1108, 0.4338], ["O", 0.1943, 0.4902, 0.4492]]}, "run_times": ["r²SCAN and HSE06 on the channel's crystal in our DFT code (4 atoms): 11 s on 16 vCPUs (Intel Xeon).", "melt, quench and vibrations of the glass with PET-MAD, 6 runs (100 atoms): 1,958 to 5,308 s each on 4 vCPUs (AMD EPYC).", "r²SCAN relaxation of the glass in our DFT code, 6 runs (100 atoms): 185 to 759 s each on 16 vCPUs (AMD EPYC, Intel Xeon).", "levels of the glass in our DFT code, once with HSE06 and twice with dielectric-dependent PBE0, 6 runs (100 atoms): 222 to 476 s each on 16 vCPUs (AMD EPYC, Intel Xeon).", "melt and quench of the insulator on the channel with PET-MAD, 10 runs (282 atoms): 1,151 to 1,733 s each on 16 vCPUs (AMD EPYC).", "r²SCAN relaxation of the stack in our DFT code, 10 runs (372 atoms): 466 to 1,408 s each on 16 vCPUs (AMD EPYC, Intel Xeon)."]}